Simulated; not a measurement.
{"formula": "Ca2HfTaN4", "space_group": "P2/m", "property": "optical response and colour of a metal", "method": {"name": "r²SCAN", "program": "dft", "known_error": "In our tests on 21 metals, its reflectance near 633 nm missed the measured one by 4 percentage points in the median, but by 19 to 28 in copper, TiN and AuAl₂, and in an earlier test by 38 in VN."}, "notes": ["The spectrum is that of independent particles, without local fields or spin–orbit coupling. The free electrons' damping isn't calculated, but taken as 0.1 eV. The transitions between bands are smeared by 0.1 eV, and their lifetimes, which would smooth peaks and dips, are left out.", "A reflectance is a flat surface's at normal incidence, and the colour is that of its mirror reflection in daylight. They and ε are means over polarisations. The film is free-standing and has that mean ε, and the sunlight is AM1.5G. The sphere is far smaller than the wavelength, and a value for a range is a mean over photon energy. The dip is the lowest clear local minimum from 390 to 750 nm, and its place is only rough.", "The lowest plasmon is taken as the first energy at which ε₁ rises through zero with an ε₂ under 2, or under 5 if that zero is sharp. The strongest peak of energy loss can lie far higher."], "structure": {"cell": {"a": 5.576, "b": 3.217, "c": 5.854, "beta": 108.44}, "sites": [["Ca", "1a", 0, 0, 0], ["Ca", "1e", 0.5, 0.5, 0], ["Hf", "1f", 0, 0.5, 0.5], ["Ta", "1g", 0.5, 0, 0.5], ["N", "2m", 0.2456, 0, 0.7116], ["N", "2n", 0.2691, 0.5, 0.2882]], "relaxed_in": "r²SCAN", "starting_structure": "a calculated one from the Alexandria database"}, "values": {"unscreened_plasma_energy_of_free_electrons_eV": 4.41, "least_unscreened_plasma_energy_over_polarisations_eV": 4.06, "polarisation_of_plasmon_and_onset": "in the direction in which the crystal conducts best", "lowest_plasmon_eV": 1.7, "interband_onset_eV": null, "width_of_clear_window_above_plasmon_eV": 0.98, "reflectance_percent": {"450 nm": 25, "550 nm": 14, "633 nm": 8, "650 nm": 7}, "permittivity_at_633_nm": {"ε1": 2.9, "ε2": 0.84}, "dip_in_reflectance": {"wavelength_nm": 700, "reflectance_percent": 4}, "interband_ε2": {"0.5 eV": 1.2, "0.75 eV": 0.69, "1 eV": 2.2, "1.25 eV": 1.1, "1.5 eV": 0.66, "2 eV": 0.58, "3 eV": 4.4, "5 eV": 3.0}, "colour_CIELAB": {"L*": 44, "a*": -3, "b*": -21, "C*": 21}, "sunlight_absorbed_by_an_opaque_piece_percent": 58, "daylight_through_a_10_nm_film_percent": 88, "width_of_hyperbolic_range_eV": 0.0, "absorption_of_a_small_sphere_in_water_um2_per_um3": {"400 to 700 nm": 4.0, "700 to 1350 nm": 28}, "mean_interband_ε2_from_800_to_2500_nm": 1.2}, "ground_state": {"method": "r²SCAN", "program": "dft", "energy_above_hull_meV_per_atom": 2, "magnetic_order": "none"}, "notes_on_the_results": {"notes": ["The free electrons' plasma energy is 4.41 eV (4.8 along b, 4.4 at 3° from a and 4.1 nearly perpendicular to the ab plane). The plasmon is given for light polarised in the direction in which the crystal conducts best. With the transitions between bands, the lowest plasmon lies at 1.70 eV, where that polarisation's ε₁ rises through zero and ε₂, with the free electrons' part, is 0.77.", "Up to 8 eV, the mean ε₂ of the transitions between bands has local peaks of 2.4 at 1.0 eV and 8.3 at 3.5 eV. For light polarised in the direction in which the crystal conducts best, the ε₂ of the transitions between bands is already over 1 at 0.3 eV, the lowest energy that is looked at, so no onset is given. But it falls under 1 higher up. Counting only energies below 5 eV, it stays there longest from 0.64 eV, and that stretch ends at 2.68 eV. It stays under 1 from the plasmon up to 2.68 eV, which is a clear window of 0.98 eV.", "At 633 nm, depending on the polarisation, the reflectance runs from 5 to 11%, a contrast of 5 points by the unrounded values.", "Between 0.5 and 5 eV, a small sphere of it in water absorbs with its most prominent peak at 1.43 eV, where its cross-section for each volume is 82 μm² per μm³ and ε is −3.6 + 1.1i for the polarisation that absorbs most. The sphere's plasmon needs ε₁ near −3.5 and a small ε₂.", "From 1.57 eV to 1.70 eV, ε₁ is negative for one polarisation and positive for another. But to count as hyperbolic it has to be larger in size than ε₂ in both, and no such range is 0.05 eV wide. Within that stretch it comes nearest at 1.64 eV, where ε is −0.70 + 0.84i along b and 0.75 + 0.95i at 48° from c."]}, "run_times": {"this_property": ["r²SCAN single point with independent-particle optics (8 atoms, 616 k-points, 308-point k-mesh for the optics, 94 bands, k·p interpolation between the k-points): 74 s on 4 vCPUs (AMD EPYC)."]}}